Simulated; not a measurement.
{"formula": "Sc3Ti2Zn3", "space_group": "Immm", "property": "plasma frequency and Fermi velocity", "method": {"name": "r²SCAN", "program": "The DFT code and BoltzTraP2 26.3.1", "known_error": "In our tests on 28 metals, its plasma frequencies missed the measured ones by 13% in the median and were mostly too high, most of all in the magnets Fe and FeSn, at 1.7 and 2.6 times the measured."}, "notes": ["BoltzTraP2 interpolated the bands from 1567 irreducible k-points. The sums over the Fermi surface are at 300 K, without spin–orbit coupling. The plasma frequency is Drude's, unscreened. All electrons are taken to have one mean free path λ, which isn't calculated. Correlations that make electrons heavier are left out.", "These are the figures of the magnetic order that is given, and can change much with that order.", "The remaining notes are on the crystal's structure and ground state.", "r²SCAN can give a metal moments that are too large, or that the real one lacks, and can choose the wrong order."], "caution": "The crystal's structure or ground state is in some doubt; see the notes after the results.", "values": {"plasma_frequency_eV": 2.32, "rms_fermi_velocity_1e5_m_per_s": 2.12, "resistivity_times_mean_free_path_1e-16_ohm_m2": 21.4, "lowest_plasma_frequency_eV": 1.94, "highest_plasma_frequency_eV": 2.52, "resistivity_times_mean_free_path_along_best_axis_1e-16_ohm_m2": 18.8, "resistivity_times_mean_free_path_along_worst_axis_1e-16_ohm_m2": 28.8}, "structure": {"cell": {"a": 3.251, "b": 4.662, "c": 19.304}, "sites": [["Sc", "2a", 0, 0, 0], ["Sc", "4j", 0.5, 0, 0.3737], ["Ti", "4i", 0, 0, 0.2361], ["Zn", "2c", 0.5, 0.5, 0], ["Zn", "4j", 0.5, 0, 0.1224]], "relaxed_in": "r²SCAN", "starting_structure": "a calculated one from the Alexandria database"}, "ground_state": {"method": "r²SCAN", "program": "dft", "energy_above_hull_meV_per_atom": 60, "magnetic_order": "antiferromagnetic"}, "notes_on_the_results": {"notes": ["The plasma frequency is 2.52 eV along b, 2.44 along a and 1.94 along c, with a root mean square of 2.32. On their own k-mesh, these sums have 0.83 states per eV and atom at the Fermi level.", "The resistivity times λ is 18.8 × 10⁻¹⁶ Ω m² along b, 19.1 along a and 28.8 along c, with a harmonic mean of 21.4.", "The remaining notes are on the crystal's structure and ground state.", "In its magnetic order, a distortion strains the crystal by up to 0.2% and shifts atoms by up to 0.02 Å, which is averaged out in the structure that is given."]}, "run_times": {"this_property": ["r²SCAN single point with band energies, 9 runs (16 atoms, 392 k-points, spin-polarised): from 34 s (bands at 69 k-points) to 1.7 min (bands at 516 k-points) on 16 vCPUs (AMD EPYC), summing to 12 min.", "BoltzTraP2, band interpolation and Boltzmann transport, 4 runs (16 atoms): from 4 s (20 bands, 69 irreducible k-points) to 12 s (22 bands, 1,567 irreducible k-points) on 4 vCPUs (Intel Xeon), summing to 25 s.", "Together these used 3.2 vCPU-hours."]}}